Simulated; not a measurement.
{"material": "amorphous SiO₂/largely crystalline HfO₂ with an oxide layer of 75% Ag and 25% Mo", "family": "dipole layers between amorphous silica and largely crystalline hafnia", "design": {"dopant": "Mo", "codopant": "Ag", "share": 75}, "added_cations_1e14_per_cm2": {"Ag": 5.44, "Mo": 1.81}, "method": "Learned potentials made this structure. NEP89 quenched the two films, and PET-MAD relaxed them, and then, with every mass set to 25 u, melted the middle of the stack at 5000 K, held it at 3200 K for 4.5 ps, cooled it to 1400 K in 9 ps and then to 100 K, and relaxed it. r²SCAN at 500 eV (PAW, Γ point, dipole correction) then relaxed it for up to 12 steps, towards 0.12 eV/Å. Atoms tagged 0 stayed where the potentials put them, and those tagged 2 moved as one body. The undoped stacks' and crystalline oxides' values were calculated beforehand in the DFT code, with the same PAW files. A threshold shift is the vacuum step of a blank, which is the same stack with a layer of HfO₂, less this stack's.", "check_against_measurements": "This method missed its check: for six elements, differences between mean shifts were 0.32 V off, where 0.25 was allowed and predicting no change gives 0.44. That supports a large change's direction, and not its size. The other quantities are unchecked. No measured shift was compared for Ag. No measured shift was compared for Mo.", "limits": "There is no silicon channel, gate metal or fixed charge, and the layer was put at the interface by hand. The potentials have no explicit long-range electrostatics. PET-MAD's energies favour large dipoles more than r²SCAN's do, so it probably exaggerates differences between layers. The slab's free faces can set its gap. The melt's height is fixed by an assumed volume for each oxide, which the added thickness mostly repeats.", "note": "This is one small glass. Its step scatters from glass to glass by 0.6 to 1.2 V, depending on the layer, so only the mean of many is a prediction. A state's shares are as the DFT code divides it among the atoms, and another division would give other shares.", "zero_of_the_shifts": "The blank only adds HfO₂ to HfO₂, which should shift nothing, yet its vacuum step lies 0.26 ± 0.05 V from that of the stack with no layer, for an unknown cause. So the zero of these shifts is unsure by about that much, and those from the blank were mostly more negative than the measured ones.", "threshold_shift_of_all_cells_V": {"mean": -0.892, "standard_error": 0.084, "cells": 124, "mean_from_the_stack_with_no_layer": -0.617}, "r2SCAN": {"vacuum_step_hafnia_less_silica_eV": -0.965, "slab_gap_eV": 1.964, "highest_filled_state_shares": {"O": 0.44, "Si": 0.0, "Hf": 0.03, "Ag": 0.52, "Mo": 0.0}, "lowest_empty_state_shares": {"O": 0.38, "Si": 0.01, "Hf": 0.04, "Ag": 0.0, "Mo": 0.57}, "threshold_shift_V": -0.979, "largest_force_left_eV_per_angstrom": 1.666, "dopants": {"Ag": {"effective_coordination_number": 3.31, "oxygen_bond_angstrom": 2.309, "share_of_its_oxygens_on_Si": 0.44, "share_of_its_oxygens_on_Hf": 0.5}, "Mo": {"effective_coordination_number": 4.08, "oxygen_bond_angstrom": 1.781, "share_of_its_oxygens_on_Si": 0.33, "share_of_its_oxygens_on_Hf": 0.22}}, "Si_O_Si_bridges": 44, "oxygens_on_one_Si": 8, "O_O_bonds": 0}, "structure_from_the_learned_potentials": {"cell_angstrom": [10.5, 10.5, 29.0], "elements": "O O O O O Si Si O Si Si Si Si O O O O O O Si O O O Si O Si Si O Si Si O O O O O O Si O O O O Si O O O O Si Si Si O O O Si Si Si O O O O O O O Si O O O Si O O Si Si O O Hf Hf O Hf Hf O Hf O O O O O Hf O O O O Hf O O Hf Hf Hf Hf Hf O Hf O O Hf Hf O O O O O O O O Hf O O Hf O Hf O O O O O Hf O O Hf O O O O O Hf O O O O Hf O Hf O O O Hf O O O O O Ag Ag O O O O O Mo Ag Ag Ag Ag Mo", "tags": "11100010101011010011110001001100010111001110101101010011110111000111000021212112221112111112212111112221211122222222222121111112212221112112122211111111111111111", "positions_angstrom": [[7.454, 0.895, 9.636], [1.251, 7.945, 9.623], [9.495, 4.487, 12.239], [3.056, 2.138, 5.285], [9.836, 2.84, 7.578], [6.588, 8.017, 8.535], [7.938, 4.336, 12.258], [6.633, 6.939, 7.331], [2.816, 8.245, 9.382], [5.746, 5.693, 6.843], [5.924, 3.941, 14.417], [9.728, 3.36, 6.024], [9.169, 9.681, 10.519], [6.131, 1.188, 16.883], [7.892, 8.933, 8.38], [3.707, 0.496, 15.432], [4.562, 0.267, 6.452], [6.863, 2.815, 7.518], [6.628, 7.002, 11.509], [3.742, 1.954, 12.807], [7.322, 4.407, 13.801], [6.34, 7.402, 9.977], [1.737, 2.535, 6.119], [1.404, 1.349, 7.195], [3.181, 6.99, 6.698], [0.476, 6.539, 9.847], [0.522, 5.616, 8.527], [4.098, 9.515, 7.319], [9.229, 8.302, 11.362], [3.591, 8.765, 13.763], [2.936, 9.624, 8.471], [5.341, 8.984, 8.208], [10.031, 4.957, 6.149], [10.324, 8.574, 12.54], [1.696, 6.51, 6.297], [4.473, 9.692, 14.845], [3.482, 8.36, 10.891], [1.411, 6.083, 16.527], [3.284, 7.019, 8.333], [5.412, 4.876, 8.204], [5.22, 1.248, 13.094], [0.605, 1.66, 9.652], [5.644, 4.09, 15.991], [1.871, 3.975, 6.887], [4.628, 4.369, 13.508], [6.883, 3.196, 5.923], [1.596, 5.567, 12.561], [3.322, 3.376, 13.592], [3.531, 8.483, 6.196], [2.083, 4.038, 12.809], [0.426, 2.668, 5.163], [3.8, 7.813, 12.441], [5.512, 3.273, 8.318], [0.095, 1.511, 8.15], [9.531, 7.043, 10.373], [7.038, 5.457, 11.492], [1.158, 5.68, 11.026], [7.564, 2.902, 11.53], [6.562, 4.777, 5.794], [5.839, 1.016, 11.644], [7.82, 7.95, 12.08], [8.488, 10.233, 9.154], [9.449, 0.382, 8.053], [4.343, 6.039, 6.118], [8.344, 2.953, 5.316], [6.692, 1.907, 10.625], [5.576, 2.773, 9.825], [5.334, 7.306, 12.416], [0.892, 5.282, 6.989], [4.426, 1.811, 6.076], [4.299, 2.592, 7.499], [5.72, 2.302, 5.228], [7.356, 1.527, 23.407], [0.359, 2.408, 19.601], [2.103, 0.384, 23.826], [1.886, 5.296, 18.561], [3.855, 1.534, 23.406], [5.601, 6.589, 19.9], [0.391, 7.98, 19.695], [2.1, 5.637, 23.834], [0.352, 2.787, 21.828], [9.103, 8.077, 23.776], [3.016, 3.077, 15.142], [5.337, 9.033, 16.045], [3.892, 2.429, 19.715], [5.608, 0.383, 23.83], [3.723, 1.101, 18.003], [2.831, 6.568, 12.742], [2.098, 9.204, 20.225], [9.017, 4.846, 18.301], [7.303, 3.669, 18.203], [0.35, 5.312, 22.02], [3.851, 6.787, 23.404], [2.1, 10.368, 18.541], [9.104, 9.445, 22.297], [5.628, 5.066, 18.496], [7.235, 7.92, 19.66], [5.554, 3.901, 20.165], [7.379, 2.422, 19.782], [2.134, 1.36, 20.01], [9.101, 5.635, 23.837], [0.352, 1.53, 23.407], [5.604, 9.448, 22.301], [4.126, 3.547, 18.027], [5.603, 5.639, 23.833], [10.397, 6.277, 18.752], [9.052, 1.425, 19.616], [2.21, 3.928, 20.057], [7.355, 0.062, 22.009], [5.602, 2.826, 23.781], [9.104, 2.822, 23.79], [2.102, 9.451, 22.298], [2.1, 8.078, 23.77], [0.352, 8.038, 21.817], [7.354, 6.784, 23.406], [0.352, 0.065, 22.011], [9.102, 4.194, 22.315], [7.362, 2.785, 21.828], [5.599, 8.08, 23.776], [9.614, 7.679, 15.619], [3.854, 8.039, 21.818], [2.057, 6.697, 19.965], [4.487, 2.258, 16.414], [3.807, 6.074, 18.255], [0.381, 3.837, 18.16], [5.463, 10.166, 18.088], [9.082, 3.981, 20.153], [7.358, 8.034, 21.82], [3.852, 5.312, 22.021], [5.568, 9.129, 20.093], [3.856, 0.065, 22.014], [5.603, 4.2, 22.312], [2.105, 2.825, 23.781], [7.222, 9.186, 18.108], [7.526, 6.268, 18.388], [5.701, 1.289, 19.602], [0.351, 6.786, 23.403], [9.062, 8.736, 20.157], [3.863, 7.665, 19.708], [9.102, 0.378, 23.828], [0.645, 1.177, 17.961], [7.355, 5.311, 22.02], [2.1, 4.198, 22.31], [3.855, 2.787, 21.824], [0.906, 0.846, 12.647], [9.367, 4.989, 16.156], [0.775, 9.993, 15.067], [5.515, 10.317, 13.74], [10.319, 3.052, 10.964], [9.219, 10.321, 17.648], [5.851, 2.269, 14.232], [8.902, 0.393, 13.875], [3.744, 9.032, 18.23], [0.701, 9.001, 18.064], [0.544, 5.972, 13.762], [10.487, 10.197, 13.544], [2.406, 1.469, 10.884], [7.641, 0.785, 15.469], [1.432, 1.563, 15.908], [7.509, 8.435, 15.792], [10.486, 6.19, 15.496]]}, "structure_after_r2SCAN": {"cell_angstrom": [10.5, 10.5, 29.0], "elements": "O O O O O Si Si O Si Si Si Si O O O O O O Si O O O Si O Si Si O Si Si O O O O O O Si O O O O Si O O O O Si Si Si O O O Si Si Si O O O O O O O Si O O O Si O O Si Si O O Hf Hf O Hf Hf O Hf O O O O O Hf O O O O Hf O O Hf Hf Hf Hf Hf O Hf O O Hf Hf O O O O O O O O Hf O O Hf O Hf O O O O O Hf O O Hf O O O O O Hf O O O O Hf O Hf O O O Hf O O O O O Ag Ag O O O O O Mo Ag Ag Ag Ag Mo", "tags": "11100010101011010011110001001100010111001110101101010011110111000111000021212112221112111112212111112221211122222222222121111112212221112112122211111111111111111", "positions_angstrom": [[7.476, 0.915, 9.574], [1.299, 7.82, 9.782], [9.268, 4.168, 13.162], [3.056, 2.138, 5.285], [9.836, 2.84, 7.578], [6.588, 8.017, 8.535], [7.756, 4.107, 12.56], [6.633, 6.939, 7.331], [2.81, 8.21, 9.355], [5.746, 5.693, 6.843], [5.397, 3.33, 14.312], [9.728, 3.36, 6.024], [9.15, 9.716, 10.557], [5.53, 0.35, 16.588], [7.892, 8.933, 8.38], [3.283, -0.201, 14.9], [4.562, 0.267, 6.452], [6.863, 2.815, 7.518], [6.702, 6.846, 11.467], [3.475, 1.359, 12.479], [6.742, 4.045, 13.835], [6.426, 7.24, 9.927], [1.737, 2.535, 6.119], [1.404, 1.349, 7.195], [3.181, 6.99, 6.698], [0.356, 6.489, 9.852], [0.522, 5.616, 8.527], [4.098, 9.515, 7.319], [9.174, 8.28, 11.307], [3.232, 8.002, 13.451], [2.936, 9.624, 8.471], [5.341, 8.984, 8.208], [10.031, 4.957, 6.149], [10.344, 8.273, 12.446], [1.696, 6.51, 6.297], [4.11, 9.019, 14.407], [3.629, 8.252, 10.76], [0.806, 4.764, 16.111], [3.284, 7.019, 8.333], [5.412, 4.876, 8.204], [4.957, 0.729, 12.841], [0.516, 1.708, 9.67], [5.024, 3.398, 15.853], [1.871, 3.975, 6.887], [4.193, 3.742, 13.307], [6.883, 3.196, 5.923], [1.579, 5.133, 12.283], [2.916, 2.73, 13.261], [3.531, 8.483, 6.196], [1.866, 3.498, 12.295], [0.426, 2.668, 5.163], [3.764, 7.284, 12.106], [5.512, 3.273, 8.318], [0.095, 1.511, 8.15], [9.397, 7.118, 10.176], [7.34, 5.368, 11.624], [0.598, 5.392, 11.024], [7.653, 2.776, 11.587], [6.562, 4.777, 5.794], [5.888, 0.862, 11.545], [7.762, 7.937, 12.041], [8.499, 10.232, 9.152], [9.449, 0.382, 8.053], [4.343, 6.039, 6.118], [8.344, 2.953, 5.316], [6.71, 1.858, 10.617], [5.649, 2.814, 9.848], [5.32, 6.899, 12.294], [0.892, 5.282, 6.989], [4.426, 1.811, 6.076], [4.299, 2.592, 7.499], [5.72, 2.302, 5.228], [6.756, 0.31, 22.934], [-0.278, 1.242, 19.149], [1.503, -0.833, 23.353], [1.421, 4.094, 18.081], [3.255, 0.317, 22.933], [5.019, 5.506, 19.487], [-0.173, 6.776, 19.234], [1.5, 4.42, 23.361], [-0.247, 1.57, 21.355], [8.503, 6.86, 23.302], [2.507, 2.393, 14.763], [4.957, 8.334, 15.579], [3.22, 1.277, 19.268], [5.008, -0.834, 23.356], [3.105, 0.042, 17.493], [2.913, 5.942, 11.898], [1.529, 8.038, 19.705], [8.478, 3.729, 17.767], [6.746, 2.574, 17.753], [-0.249, 4.096, 21.546], [3.251, 5.57, 22.931], [1.462, 9.214, 17.94], [8.504, 8.228, 21.824], [5.071, 4.02, 18.116], [6.653, 6.802, 19.195], [4.95, 2.749, 19.692], [6.775, 1.305, 19.292], [1.497, 0.158, 19.488], [8.501, 4.418, 23.364], [-0.248, 0.313, 22.934], [5.004, 8.231, 21.828], [3.298, 2.548, 17.662], [5.003, 4.422, 23.36], [9.83, 5.074, 18.359], [8.418, 0.245, 19.141], [1.554, 2.734, 19.653], [6.756, -1.155, 21.536], [5.002, 1.609, 23.308], [8.504, 1.605, 23.316], [1.502, 8.234, 21.825], [1.5, 6.861, 23.297], [-0.248, 6.822, 21.344], [6.754, 5.567, 22.933], [-0.248, -1.152, 21.538], [8.503, 2.977, 21.841], [6.762, 1.568, 21.355], [4.999, 6.863, 23.303], [9.145, 6.498, 15.036], [3.254, 6.822, 21.345], [1.518, 5.517, 19.471], [3.857, 1.343, 16.051], [3.28, 5.045, 17.773], [-0.166, 2.658, 17.667], [4.875, 9.143, 17.67], [8.53, 2.775, 19.66], [6.758, 6.817, 21.346], [3.252, 4.095, 21.548], [4.97, 8.013, 19.628], [3.256, -1.152, 21.54], [5.003, 2.983, 21.838], [1.505, 1.608, 23.308], [6.602, 8.094, 17.659], [6.966, 5.15, 17.974], [5.061, 0.169, 19.192], [-0.249, 5.569, 22.93], [8.488, 7.583, 19.695], [3.267, 6.585, 19.203], [8.502, -0.838, 23.354], [0.023, 0.067, 17.434], [6.755, 4.094, 21.547], [1.5, 2.981, 21.837], [3.255, 1.57, 21.351], [0.822, 0.372, 13.17], [8.872, 3.867, 15.701], [0.913, 8.967, 15.23], [5.102, 9.691, 13.25], [10.179, 2.83, 11.351], [8.65, 9.093, 17.327], [5.465, 1.665, 14.108], [8.933, -0.473, 14.355], [3.197, 7.975, 17.711], [0.087, 7.802, 17.596], [0.868, 5.507, 13.656], [10.544, 9.501, 13.887], [1.903, 0.682, 10.984], [7.264, 0.056, 15.47], [0.548, 1.458, 15.689], [7.145, 7.566, 15.373], [10.031, 5.025, 14.886]]}, "run_times": ["melt and quench of 2 cells with the learned potential PET-MAD, 64 runs (161 atoms): 1,907 to 6,423 s each on 4 vCPUs (AMD EPYC, Intel Xeon).", "r²SCAN relaxation, 124 runs (161 atoms): 119 to 1,151 s each on 16 vCPUs (AMD EPYC, Intel Xeon).", "HSE06 single point, 4 runs (161 atoms): 482 to 932 s each on 16 vCPUs (AMD EPYC, Intel Xeon)."]}